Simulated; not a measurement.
{"step": "H in the O vacancy → the vacancy + H on a nearby anion, in a cell of charge +1", "site": "a vacancy of O", "place": "0.2 Å into the amorphous HfO₂ from interface 1, amorphous InGa₃Zn₂O₈ under amorphous HfO₂", "stack": "amorphous HfO₂ on amorphous InGa₃Zn₂O₈", "series": ["the reactions of one O vacancy (at O113, a vacancy of O) in a stack of amorphous HfO₂ on amorphous InGa₃Zn₂O₈, by the reagent", "the step H in the O vacancy → the vacancy + H on a nearby anion, in a cell of charge +1, at the O vacancy of amorphous HfO₂ in a stack of amorphous HfO₂ on amorphous InGa₃Zn₂O₈, by its depth at interface 1, amorphous InGa₃Zn₂O₈ under amorphous HfO₂", "H in the O vacancy → the vacancy + H on a nearby anion, in a cell of charge +1, at the vacancy that O113 leaves in a stack of amorphous HfO₂ on amorphous InGa₃Zn₂O₈, and in stacks made from the same glass, by the channel's share of In among In and Ga"], "model": "The clean cell has 260 atoms and is 11.0 × 11.0 Å in the plane. It repeats 14 Å of amorphous InGa₃Zn₂O₈ and 12 Å of amorphous HfO₂, with no vacuum. The periodic stack has 14 Å of amorphous InGa₃Zn₂O₈ and 12 Å of amorphous HfO₂, with two abrupt interfaces and no hydrogen. Both glasses were melted and quenched together, with walls to keep their cations from mixing, on the learned potential NEP89, and then annealed on the learned potential PET-MAD, while a restraint kept the layers from polarising along the normal. This one was chosen from 8 that r²SCAN relaxed, by their energies, gaps, built-in fields and odd coordinations. It was quenched as InGaZnO₄, and Ga then replaced half of the In, evenly in depth and on the sites with fewer neighbours. r²SCAN aged it by keeping whichever of 601 local disturbances lowered it, and relaxed its atoms and its period at a fixed area. The glass rearranged on that replacement, with atoms moving by up to 2.3 Å, so a site may have other neighbours than in the InGaZnO₄ stack. It is one model of many possible local structures.", "method": "Plane-wave PAW DFT in our DFT code, with waves that fade out about a cutoff of 510 eV and end at 561, the one k-point (¼, ¼, ¼) and 0.01 eV of Gaussian smearing. A model of springs sketched routes for this step, with its possible partners and the sides from which they meet. A learned potential followed those, and proposed 4 routes. The meta-GGA r²SCAN took a single point at each one's top, and relaxed the ends of the lowest 2, with all atoms free in a fixed lattice. It ran a climbing-image nudged elastic band of five inner images on 1 of them. The screened hybrid HSE06 then relaxed that route's ends and band again. The values in the double range-separated hybrid HISS are single points on HSE06's structures. A charge's periodic images are removed by this study's own solution of Komsa and Pasquarello's model for layered dielectrics. A band edge is the bulk's in the same functional, lined up by the potential in its layer. Every functional's start, top and end were solved with a search for lower electronic states. This is one step at one site of one model, and another mechanism can be lower. The energies have no vibrations, tunnelling or temperature.", "known_errors": "Against 10 measured activation energies of H₂'s reaction with dangling bonds and of the H's loss, with zero-point terms, HSE06 was 0.35 eV off on average (16% of their size). That missed our marks, but beat predicting no change between like cases. The others' mean misses were: HISS 0.36 eV (17%), r²SCAN 0.39 eV (18%). At the Si and Ge of a channel, its barriers counted from H₂ in the gas were on average 0.33 eV too low (21%), and its energies to free an H atom 0.48 eV too high (18%). Some of the measured barriers count from H₂ dissolved in the oxide, which could move that first error by 0.1 eV (6%) either way. Those are all in Si, SiGe, SiC or SiO₂, and no other material's, passivant's or step's energy was checked. In 162 cases drawn at random, a wider search from another seed found a top over 0.1 eV lower in r²SCAN for 11, by up to 1.05 eV (65% of its barrier). In 124 cases, VASP's r²SCAN barrier on the same structures differed by 0.01 eV on average (0.9%).", "conventions": "The reaction energy is the end's less the start's. Each is this route's own local minimum, with the reactants or the products side by side, and their lowest form can lie well under it. Atoms keep their numbers in the clean stack, but for added ones and the site's own H, which follow those, and z runs across the layers. Each near atom is given in one periodic image, so a bond may cross the cell's edge. An IAO charge is an atom's charge in our DFT code's intrinsic atomic orbitals. This thin cell's gap is wider than the bulk's, so it can hold a carrier on atoms that it would leave in a thick layer.", "bonds_in_HSE06": {"broken": ["In23–O114", "Zn60–O109", "Hf144–H261", "Hf178–H261", "Hf179–O193"], "formed": ["In23–Ga33", "Zn51–O95", "Zn60–O213", "O114–H261"]}, "barrier_eV": {"HSE06": 1.03, "HISS": 1.19, "r²SCAN": 1.12}, "reverse_barrier_eV": {"HSE06": 0.67, "HISS": 0.7, "r²SCAN": 0.56}, "reaction_energy_eV": {"HSE06": 0.37, "HISS": 0.49, "r²SCAN": 0.56}, "agreement_of_the_functionals": {"spread_of_the_barrier": "0.16 eV, or 16% of HSE06's barrier", "all_give_the_reaction_energy_one_sign": true}, "paths": {"HSE06": {"distance_along_it_angstrom": [0.0, 1.0, 2.1, 3.0, 4.06, 4.77, 5.5], "uncorrected_energy_eV": [0.0, 0.11, 0.26, 0.36, 1.09, 0.53, 0.44], "lengths_angstrom": {"In23–Ga33": [3.08, 3.1, 3.15, 3.15, 3.08, 2.85, 2.64], "In23–O114": [2.19, 2.47, 2.92, 3.33, 3.09, 3.09, 3.25], "In23–H261": [2.2, 1.97, 1.81, 1.76, 1.86, 2.42, 2.84], "Zn51–O95": [2.56, 2.54, 2.77, 2.8, 2.46, 2.33, 2.2], "Zn60–O109": [2.1, 2.6, 2.58, 2.56, 2.66, 2.67, 2.65], "Zn60–O213": [2.92, 2.18, 2.1, 2.05, 2.11, 2.14, 2.13], "O114–H261": [2.69, 2.69, 2.58, 2.32, 1.33, 0.97, 0.96], "Hf144–H261": [2.06, 2.14, 2.48, 3.17, 3.94, 4.13, 4.24], "Hf178–H261": [2.28, 2.6, 3.12, 3.35, 3.63, 3.32, 3.14], "Hf179–O193": [2.26, 2.58, 3.21, 3.5, 3.56, 3.59, 3.64]}}, "r²SCAN": {"distance_along_it_angstrom": [0.0, 0.89, 1.82, 2.79, 3.75, 4.48, 5.15], "uncorrected_energy_eV": [0.0, 0.1, 0.28, 0.47, 1.16, 0.68, 0.62], "lengths_angstrom": {"In23–Ga33": [3.07, 3.08, 3.12, 3.13, 3.07, 2.84, 2.65], "In23–O114": [2.22, 2.45, 2.87, 3.32, 3.08, 3.09, 3.25], "In23–H261": [2.19, 1.98, 1.82, 1.75, 1.87, 2.46, 2.85], "Zn51–O95": [2.49, 2.46, 2.58, 2.61, 2.36, 2.23, 2.16], "Zn60–O109": [2.11, 2.55, 2.53, 2.53, 2.62, 2.62, 2.6], "Zn60–O213": [2.88, 2.21, 2.12, 2.06, 2.13, 2.18, 2.16], "O114–H261": [2.72, 2.69, 2.6, 2.32, 1.34, 0.97, 0.96], "Hf144–H261": [2.06, 2.12, 2.42, 3.16, 3.92, 4.14, 4.25], "Hf178–H261": [2.29, 2.58, 3.0, 3.3, 3.59, 3.29, 3.14], "Hf179–O193": [2.29, 2.59, 3.13, 3.48, 3.55, 3.58, 3.63]}}}, "hydrogen's_vibrations_in_r²SCAN": {"moving_atoms_with_all_others_held": ["H261"], "harmonic_modes_per_cm": {"start": [749, 1054, 1206], "top": ["937i", 945, 982], "end": [517, 844, 3618]}, "zero_point_energy_to_add_eV": {"barrier": {"H": -0.067, "D": -0.047}, "reverse_barrier": {"H": -0.189, "D": -0.134}, "reaction_energy": {"H": 0.122, "D": 0.086}}}, "rates": {"about": "Estimates as (kT/h) exp(−barrier/kT), with any zero-point term above, and with no entropy or tunnelling. They are for atoms that already lie as at that end, so the supply of a reactant isn't in them. A barrier under 0.15 eV has none, nor has a path with no top between its ends, or an end that is held or that lies over a dip. The isotope ratio is from the harmonic partition functions of the modes above. An error of 0.1 eV is a factor of 18 at 125 °C, and of 6 at 400 °C.", "forward at 125 °C": {"log10_per_second": {"HSE06": 0.7, "HISS": -1.3, "r²SCAN": -0.4}, "spread_in_decades": 2.0, "rate_over_that_with_D_for_every_moving_H": 1.9}, "forward at 400 °C": {"log10_per_second": {"HSE06": 5.9, "HISS": 4.7, "r²SCAN": 5.3}, "spread_in_decades": 1.2, "rate_over_that_with_D_for_every_moving_H": 1.6}, "reverse at 125 °C": {"log10_per_second": {"HSE06": 6.8, "HISS": 6.5, "r²SCAN": 8.2}, "spread_in_decades": 1.7, "rate_over_that_with_D_for_every_moving_H": 5.6}, "reverse at 400 °C": {"log10_per_second": {"HSE06": 9.5, "HISS": 9.3, "r²SCAN": 10.4}, "spread_in_decades": 1.1, "rate_over_that_with_D_for_every_moving_H": 2.9}}, "electrons_in_HSE06": {"gap of amorphous InGa₃Zn₂O₈, eV": 2.86, "start": {"iao_charges": {"H261": -0.3, "Hf144": 1.42, "Hf178": 1.5, "In23": 1.14, "O114": -0.95}}, "top": {"iao_charges": {"H261": 0.1, "Hf144": 1.51, "Hf178": 1.54, "In23": 0.68, "O114": -0.86}, "localised orbitals over the valence edge of amorphous InGa₃Zn₂O₈": [{"eV": 2.05, "spin": "both", "filling": 1.0, "largest_shares": {"H261": 0.23, "O114": 0.18, "In23": 0.17, "O259": 0.07}}]}, "end": {"iao_charges": {"H261": 0.37, "Hf144": 1.51, "Hf178": 1.53, "In23": 0.64, "O114": -0.8}, "localised orbitals over the valence edge of amorphous InGa₃Zn₂O₈": [{"eV": 2.26, "spin": "both", "filling": 1.0, "largest_shares": {"In23": 0.29, "Ga33": 0.11, "O259": 0.09, "O196": 0.08}}]}}, "ends_in_HSE06": {"start": [{"atom": "H261", "bonds_angstrom": {"Hf144": 2.064, "Hf178": 2.277}, "bond_angles_degrees": [99.2]}, {"atom": "Hf144", "bonds_angstrom": {"O128": 2.053, "O237": 2.057, "H261": 2.064, "O193": 2.069, "O91": 2.072, "O212": 2.203, "O195": 2.221}}, {"atom": "Hf178", "bonds_angstrom": {"O88": 1.966, "O193": 2.061, "O117": 2.095, "O137": 2.106, "O97": 2.169, "H261": 2.277, "O242": 2.486}}, {"atom": "In23", "bonds_angstrom": {"O259": 2.144, "O90": 2.183, "O114": 2.191, "O212": 2.263, "O91": 2.322, "O196": 2.368}}, {"atom": "O114", "bonds_angstrom": {"Ga33": 1.897, "Zn51": 2.019, "In23": 2.191, "Hf161": 2.373}, "bond_angles_degrees": [91.0, 96.3, 97.3, 97.5, 116.8, 143.2]}], "end": [{"atom": "H261", "bonds_angstrom": {"O114": 0.961}}, {"atom": "Hf144", "bonds_angstrom": {"O193": 1.979, "O128": 2.02, "O91": 2.027, "O237": 2.059, "O212": 2.186, "O195": 2.2}}, {"atom": "Hf178", "bonds_angstrom": {"O88": 1.973, "O193": 1.992, "O137": 2.073, "O97": 2.154, "O117": 2.157, "O242": 2.359, "O252": 2.698}}, {"atom": "In23", "bonds_angstrom": {"O90": 2.122, "O212": 2.314, "O91": 2.331, "O259": 2.481, "Ga33": 2.636}}, {"atom": "O114", "bonds_angstrom": {"H261": 0.961, "Ga33": 2.092, "Hf161": 2.11, "Zn51": 2.198}, "bond_angles_degrees": [83.9, 89.6, 103.2, 108.1, 110.0, 157.5]}]}, "near_atoms_in_HSE06_angstrom": {"start": {"H261": [0.81, 1.5, 1.18], "O114": [-0.44, -0.52, -0.1], "In23": [1.47, 0.42, -0.63], "Zn51": [-1.62, 0.81, -1.06], "Ga33": [-0.54, -1.72, -1.57], "O259": [2.09, -1.47, 0.18], "O196": [0.01, 1.47, -2.17], "O137": [-0.47, -0.58, 2.74], "Hf161": [-1.49, -1.92, 1.5], "O209": [-1.68, -0.63, -2.49], "O257": [-2.62, 1.41, 0.38], "O213": [-1.16, -2.97, -0.37], "O79": [1.05, -1.69, -2.56], "O91": [3.23, 0.92, 0.8], "O193": [1.27, 3.05, 3.0], "O212": [2.08, 2.59, -0.86], "Zn60": [1.47, -3.27, 0.86], "Hf178": [0.37, 1.24, 3.4], "O242": [2.26, -0.34, 3.08], "Zn58": [2.62, -2.33, -1.48], "O90": [3.28, 0.47, -1.84], "Hf144": [2.43, 2.76, 1.31], "O210": [-3.19, -0.69, 2.13], "O117": [-1.41, 2.28, 3.02], "O95": [-2.84, 1.94, -3.0], "O109": [2.71, -2.79, 2.49], "Ga2": [3.98, 2.14, -1.23], "Hf179": [2.87, 3.48, 4.53]}, "top, those over 0.1 Å from the start": {"H261": [0.0, 0.0, 0.0], "O114": [-1.13, -0.71, 0.08], "In23": [1.59, 0.42, -0.87], "Zn51": [-1.68, 0.9, -1.11], "O259": [2.03, -1.64, 0.23], "O196": [-0.1, 1.62, -2.35], "O137": [-0.55, -0.63, 2.8], "Hf161": [-1.6, -1.95, 1.64], "O257": [-2.61, 1.53, 0.44], "O213": [-0.78, -3.11, -0.36], "O91": [3.1, 0.88, 0.81], "O193": [0.79, 2.58, 2.16], "O212": [2.17, 2.66, -0.96], "Zn60": [1.07, -3.34, 0.63], "Hf178": [0.31, 1.13, 3.44], "O242": [2.14, -0.31, 3.09], "O90": [3.41, 0.51, -1.9], "Hf144": [2.51, 2.79, 1.19], "O210": [-3.29, -0.7, 2.21], "O117": [-1.55, 2.21, 3.18], "O109": [2.71, -2.74, 2.63], "Ga2": [4.06, 2.22, -1.33], "Hf179": [3.07, 3.56, 4.71]}, "end, those over 0.1 Å from the start": {"H261": [-0.74, 0.05, 0.66], "O114": [-1.31, -0.57, 0.2], "In23": [1.56, 0.4, -0.98], "Zn51": [-1.85, 1.01, -1.23], "Ga33": [-0.32, -1.4, -1.44], "O259": [2.06, -1.7, 0.25], "O196": [-0.18, 1.75, -2.36], "O137": [-0.53, -0.68, 2.73], "Hf161": [-1.62, -2.09, 1.62], "O209": [-1.58, -0.55, -2.49], "O257": [-2.62, 1.61, 0.44], "O213": [-0.75, -2.91, -0.36], "O79": [1.15, -1.77, -2.67], "O91": [3.02, 0.85, 0.78], "O193": [0.74, 2.49, 2.11], "O212": [2.13, 2.64, -0.97], "Zn60": [1.08, -3.35, 0.64], "Hf178": [0.29, 1.09, 3.44], "O242": [2.15, -0.33, 3.1], "O90": [3.46, 0.51, -1.91], "Hf144": [2.47, 2.76, 1.19], "O210": [-3.3, -0.74, 2.21], "O117": [-1.57, 2.15, 3.19], "O109": [2.71, -2.76, 2.64], "Ga2": [4.05, 2.22, -1.33], "Hf179": [3.06, 3.54, 4.71]}}, "run_times": ["r²SCAN relaxation in our DFT code (260 atoms): 227 s on 16 vCPUs (AMD EPYC).", "r²SCAN single point with a search for lower states in our DFT code, 4 runs (260 atoms): 164 to 214 s each on 32 vCPUs (AMD EPYC).", "sketches of the reaction's routes from a model of springs: 3 s on 2 vCPUs (AMD EPYC).", "searches for saddles and their ends with a learned potential, and not DFT (260 atoms): 37 s on one shared H100.", "r²SCAN single point in our DFT code, 4 runs (260 atoms): 61 to 138 s each on 16 vCPUs (AMD EPYC, Intel Xeon).", "r²SCAN relaxation of a reaction's end in our DFT code, 4 runs (260 atoms): 142 to 206 s each on 16 vCPUs (AMD EPYC).", "r²SCAN elastic band in our DFT code (260 atoms): 676 s on 32 vCPUs (AMD EPYC).", "HSE06 relaxation in our DFT code (260 atoms): 405 s on 32 vCPUs (AMD EPYC).", "HSE06 single point with a search for lower states in our DFT code (260 atoms): 1,134 s on 32 vCPUs (AMD EPYC).", "HSE06 relaxation of a reaction's end in our DFT code, 2 runs (260 atoms): 23 to 34 s each on one H200.", "HSE06 elastic band in our DFT code (260 atoms): 160 s on one H100.", "HSE06 single point with a search for lower states in our DFT code, 3 runs (260 atoms): 64 to 68 s each on one H100.", "HISS single point with a search for lower states in our DFT code (260 atoms): 109 s on one H200.", "HISS single point with a search for lower states in our DFT code (260 atoms): 1,857 s on 32 vCPUs (Intel Xeon).", "HISS single point with a search for lower states in our DFT code, 2 runs (260 atoms): 89 to 95 s each on one H100.", "r²SCAN displacements of hydrogen in our DFT code, 3 runs (260 atoms): 255 to 403 s each on 16 vCPUs (AMD EPYC)."]}